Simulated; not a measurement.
{"material": "amorphous SiO₂/largely crystalline HfO₂ with an oxide layer of 50% Be and 50% Cs", "family": "dipole layers between amorphous silica and largely crystalline hafnia", "design": {"dopant": "Cs", "codopant": "Be", "share": 50}, "added_cations_1e14_per_cm2": {"Be": 3.63, "Cs": 3.63}, "method": "Learned potentials made this structure. NEP89 quenched the two films, and PET-MAD relaxed them, and then, with every mass set to 25 u, melted the middle of the stack at 5000 K, held it at 3200 K for 4.5 ps, cooled it to 1400 K in 9 ps and then to 100 K, and relaxed it. r²SCAN at 500 eV (PAW, Γ point, dipole correction) then relaxed it for up to 12 steps, towards 0.12 eV/Å. Atoms tagged 0 stayed where the potentials put them, and those tagged 2 moved as one body. The undoped stacks' and crystalline oxides' values were calculated beforehand in the DFT code, with the same PAW files. A threshold shift is the vacuum step of a blank, which is the same stack with a layer of HfO₂, less this stack's.", "check_against_measurements": "This method missed its check: for six elements, differences between mean shifts were 0.32 V off, where 0.25 was allowed and predicting no change gives 0.44. That supports a large change's direction, and not its size. The other quantities are unchecked. No measured shift was compared for Be. No measured shift was compared for Cs.", "limits": "There is no silicon channel, gate metal or fixed charge, and the layer was put at the interface by hand. The potentials have no explicit long-range electrostatics. PET-MAD's energies favour large dipoles more than r²SCAN's do, so it probably exaggerates differences between layers. The slab's free faces can set its gap. The melt's height is fixed by an assumed volume for each oxide, which the added thickness mostly repeats.", "note": "This is one small glass. Its step scatters from glass to glass by 0.6 to 1.2 V, depending on the layer, so only the mean of many is a prediction. A state's shares are as the DFT code divides it among the atoms, and another division would give other shares.", "zero_of_the_shifts": "The blank only adds HfO₂ to HfO₂, which should shift nothing, yet its vacuum step lies 0.26 ± 0.05 V from that of the stack with no layer, for an unknown cause. So the zero of these shifts is unsure by about that much, and those from the blank were mostly more negative than the measured ones.", "threshold_shift_of_all_cells_V": {"mean": -1.373, "standard_error": 0.101, "cells": 124, "mean_from_the_stack_with_no_layer": -1.105}, "r2SCAN": {"vacuum_step_hafnia_less_silica_eV": 1.11, "slab_gap_eV": 3.043, "highest_filled_state_shares": {"O": 0.94, "Si": 0.01, "Hf": 0.01, "Cs": 0.01, "Be": 0.03}, "lowest_empty_state_shares": {"O": 0.67, "Si": 0.31, "Hf": 0.0, "Cs": 0.02, "Be": 0.0}, "threshold_shift_V": -1.657, "largest_force_left_eV_per_angstrom": 0.392, "dopants": {"Be": {"effective_coordination_number": 3.11, "oxygen_bond_angstrom": 1.559, "share_of_its_oxygens_on_Si": 0.67, "share_of_its_oxygens_on_Hf": 0.58}, "Cs": {"effective_coordination_number": 6.82, "oxygen_bond_angstrom": 3.14, "share_of_its_oxygens_on_Si": 0.93, "share_of_its_oxygens_on_Hf": 0.22}}, "Si_O_Si_bridges": 42, "oxygens_on_one_Si": 13, "O_O_bonds": 0}, "structure_from_the_learned_potentials": {"cell_angstrom": [10.5, 10.5, 29.0], "elements": "O O Si Si O O O O O Si O O O Si Si Si O O Si O Si O O Si O Si O Si O O O O O O O Si Si O Si O Si Si Si O O O Si Si O Si O O O O Si O O Si O O O O O O Si O O O O O Si O Hf O O O O Hf Hf Hf O O O O O Hf O Hf O Hf O O O O Hf Hf O O Hf O O O Hf Hf Hf O O O O Hf O O Hf O O Hf Hf O O O O O O O O Hf O Hf O O O O Hf O O O Hf Hf O Hf O O Hf O O Cs Cs O Be O O Be Cs Cs Be Be O O", "tags": "01011100010100111110101100111011011000000010000101000001101110110101001122121222111121212111222212121112122211222112112212211112111212212221121211111111111111", "positions_angstrom": [[4.548, 9.423, 6.278], [9.685, 3.273, 9.464], [1.286, 8.733, 8.887], [0.581, 2.491, 9.745], [2.19, 10.483, 12.668], [3.341, 1.295, 10.675], [8.358, 1.677, 8.448], [8.595, 7.397, 7.742], [8.01, 4.345, 7.553], [3.972, 5.473, 10.087], [7.079, 8.586, 5.788], [0.665, 1.461, 10.983], [4.397, 6.359, 8.665], [4.321, 5.8, 7.168], [6.795, 7.734, 14.468], [6.301, 1.917, 15.493], [8.714, 7.876, 10.452], [6.259, 4.115, 13.087], [10.107, 5.359, 13.485], [0.946, 1.65, 8.43], [9.431, 7.023, 9.24], [2.76, 8.645, 8.2], [5.879, 1.5, 9.712], [3.38, 1.941, 16.481], [8.089, 6.135, 5.562], [7.242, 4.876, 6.209], [4.833, 5.897, 11.412], [4.338, 2.204, 9.752], [4.724, 2.33, 15.678], [6.336, 0.711, 5.306], [6.324, 1.12, 14.058], [2.421, 5.925, 10.465], [6.229, 2.314, 7.346], [7.378, 6.068, 11.644], [0.712, 4.849, 12.304], [0.662, 1.818, 6.82], [0.393, 9.435, 6.212], [3.767, 2.085, 8.28], [6.037, 2.273, 5.748], [2.039, 2.406, 6.244], [8.977, 3.139, 8.017], [6.831, 1.205, 8.346], [1.948, 0.404, 11.198], [0.237, 0.528, 5.913], [6.647, 10.227, 7.725], [4.456, 2.57, 5.607], [3.451, 2.866, 6.863], [8.414, 7.267, 11.98], [1.895, 8.942, 5.771], [0.943, 5.163, 10.707], [9.952, 2.892, 6.734], [6.951, 3.549, 5.236], [3.434, 4.455, 7.145], [9.718, 8.455, 5.619], [8.378, 7.651, 6.154], [3.737, 2.072, 18.082], [1.506, 3.757, 10.065], [3.227, 8.516, 6.626], [7.721, 8.243, 13.09], [9.938, 5.628, 10.09], [6.792, 0.536, 16.294], [3.613, 6.975, 6.298], [5.86, 6.573, 13.754], [4.323, 3.832, 10.065], [6.135, 9.835, 6.228], [9.755, 6.802, 12.742], [0.512, 7.299, 9.064], [8.844, 4.37, 13.568], [0.296, 9.447, 7.826], [5.799, 5.492, 6.602], [6.067, 5.584, 12.48], [1.567, 9.624, 10.207], [1.477, 0.156, 22.234], [5.312, 8.911, 21.755], [9.151, 7.12, 19.587], [0.109, 0.16, 23.707], [1.187, 7.138, 20.117], [9.314, 1.906, 23.334], [1.477, 7.156, 22.233], [9.314, 8.905, 23.337], [10.01, 3.546, 16.513], [6.552, 2.218, 18.13], [3.677, 8.764, 18.105], [7.254, 3.244, 15.533], [5.357, 7.159, 23.713], [7.739, 7.188, 17.968], [8.169, 0.156, 23.762], [5.329, 5.376, 19.614], [2.589, 1.906, 21.95], [10.304, 5.453, 19.545], [3.97, 3.686, 19.957], [2.763, 0.468, 16.384], [0.11, 7.159, 23.707], [8.169, 3.657, 23.761], [4.062, 8.905, 23.338], [6.726, 7.157, 22.239], [6.757, 5.3, 18.097], [0.062, 5.412, 21.75], [2.505, 10.466, 18.412], [7.837, 1.907, 21.95], [4.007, 0.172, 19.736], [9.146, 0.119, 19.874], [8.143, 3.611, 17.685], [1.477, 3.657, 22.233], [5.131, 8.864, 19.612], [8.168, 7.156, 23.764], [5.358, 0.158, 23.711], [7.838, 5.408, 21.95], [1.266, 5.449, 18.13], [5.242, 2.026, 19.645], [7.84, 8.906, 21.951], [5.358, 3.658, 23.713], [4.061, 5.406, 23.339], [9.208, 5.634, 17.472], [1.193, 3.705, 20.105], [4.062, 1.905, 23.34], [7.667, 0.137, 18.294], [6.5, 7.137, 19.999], [0.063, 8.911, 21.75], [5.311, 5.411, 21.756], [3.98, 7.133, 20.027], [0.109, 3.658, 23.705], [2.917, 3.657, 23.761], [8.943, 9.015, 17.9], [1.122, 1.983, 18.124], [10.229, 1.851, 19.605], [6.434, 3.685, 20.212], [6.726, 0.156, 22.239], [6.491, 0.203, 20.014], [9.198, 3.728, 19.453], [8.977, 1.685, 17.945], [2.917, 0.156, 23.762], [2.588, 7.111, 18.625], [0.062, 1.911, 21.748], [2.59, 8.907, 21.947], [1.19, 0.171, 20.029], [9.313, 5.406, 23.335], [6.726, 3.657, 22.239], [5.311, 1.912, 21.755], [2.545, 3.812, 18.586], [1.214, 8.83, 18.14], [2.916, 7.156, 23.76], [10.238, 8.905, 19.55], [2.589, 5.407, 21.948], [7.569, 7.271, 15.785], [4.765, 9.148, 11.889], [3.168, 3.243, 13.269], [6.444, 8.859, 18.087], [0.761, 2.746, 16.787], [0.212, 5.643, 14.939], [3.777, 5.443, 18.136], [7.47, 4.0, 14.125], [8.221, 1.695, 11.983], [0.728, 8.9, 14.956], [10.152, 5.083, 16.302], [6.37, 10.326, 14.946], [2.257, 3.125, 16.28], [5.839, 8.992, 14.655]]}, "structure_after_r2SCAN": {"cell_angstrom": [10.5, 10.5, 29.0], "elements": "O O Si Si O O O O O Si O O O Si Si Si O O Si O Si O O Si O Si O Si O O O O O O O Si Si O Si O Si Si Si O O O Si Si O Si O O O O Si O O Si O O O O O O Si O O O O O Si O Hf O O O O Hf Hf Hf O O O O O Hf O Hf O Hf O O O O Hf Hf O O Hf O O O Hf Hf Hf O O O O Hf O O Hf O O Hf Hf O O O O O O O O Hf O Hf O O O O Hf O O O Hf Hf O Hf O O Hf O O Cs Cs O Be O O Be Cs Cs Be Be O O", "tags": "01011100010100111110101100111011011000000010000101000001101110110101001122121222111121212111222212121112122211222112112212211112111212212221121211111111111111", "positions_angstrom": [[4.548, 9.423, 6.278], [9.655, 3.255, 9.474], [1.286, 8.733, 8.887], [0.578, 2.52, 9.726], [2.142, 10.453, 12.633], [3.33, 1.336, 10.671], [8.358, 1.677, 8.448], [8.595, 7.397, 7.742], [8.01, 4.345, 7.553], [3.944, 5.495, 10.045], [7.079, 8.586, 5.788], [0.699, 1.544, 10.989], [4.397, 6.359, 8.665], [4.321, 5.8, 7.168], [6.804, 7.928, 14.214], [6.251, 2.115, 15.489], [8.763, 8.026, 10.311], [6.284, 4.25, 12.828], [10.105, 5.488, 13.295], [0.946, 1.65, 8.43], [9.418, 7.054, 9.182], [2.76, 8.645, 8.2], [5.871, 1.512, 9.692], [3.279, 1.966, 15.923], [8.089, 6.135, 5.562], [7.242, 4.876, 6.209], [4.793, 5.996, 11.317], [4.336, 2.226, 9.756], [4.608, 2.481, 15.224], [6.336, 0.711, 5.306], [6.29, 1.346, 13.916], [2.394, 5.964, 10.359], [6.229, 2.314, 7.346], [7.354, 6.26, 11.415], [0.662, 4.929, 12.104], [0.662, 1.818, 6.82], [0.393, 9.435, 6.212], [3.767, 2.085, 8.28], [6.037, 2.273, 5.748], [2.039, 2.406, 6.244], [8.977, 3.139, 8.017], [6.831, 1.205, 8.346], [1.941, 0.447, 11.188], [0.237, 0.528, 5.913], [6.647, 10.227, 7.725], [4.456, 2.57, 5.607], [3.451, 2.866, 6.863], [8.407, 7.425, 11.813], [1.895, 8.942, 5.771], [0.898, 5.223, 10.532], [9.952, 2.892, 6.734], [6.951, 3.549, 5.236], [3.434, 4.455, 7.145], [9.718, 8.455, 5.619], [8.378, 7.651, 6.154], [3.572, 2.063, 17.554], [1.482, 3.834, 9.866], [3.227, 8.516, 6.626], [7.706, 8.46, 12.839], [9.85, 5.618, 9.922], [6.866, 0.586, 16.002], [3.613, 6.975, 6.298], [5.873, 6.74, 13.542], [4.319, 3.859, 10.028], [6.135, 9.835, 6.228], [9.74, 6.932, 12.555], [0.512, 7.299, 9.064], [8.837, 4.528, 13.329], [0.296, 9.447, 7.826], [5.799, 5.492, 6.602], [6.094, 5.732, 12.297], [1.547, 9.685, 10.162], [1.555, 0.222, 21.607], [5.39, 8.977, 21.128], [9.216, 7.218, 19.151], [0.187, 0.226, 23.08], [1.287, 7.171, 19.476], [9.392, 1.972, 22.707], [1.555, 7.222, 21.606], [9.392, 8.971, 22.71], [9.998, 3.646, 16.144], [6.19, 2.558, 17.193], [3.724, 8.838, 17.491], [7.298, 3.392, 15.215], [5.435, 7.225, 23.086], [7.786, 7.24, 17.561], [8.247, 0.222, 23.136], [5.322, 5.437, 18.999], [2.667, 1.972, 21.323], [10.342, 5.531, 18.997], [4.012, 3.764, 19.301], [2.731, 0.484, 15.78], [0.188, 7.225, 23.08], [8.247, 3.723, 23.134], [4.14, 8.971, 22.711], [6.804, 7.223, 21.612], [6.709, 5.442, 17.498], [0.14, 5.478, 21.123], [2.518, 10.531, 17.83], [7.915, 1.973, 21.324], [4.063, 0.233, 19.134], [9.24, 0.134, 19.333], [8.095, 3.808, 17.239], [1.555, 3.723, 21.606], [5.136, 8.927, 19.019], [8.246, 7.222, 23.137], [5.436, 0.224, 23.085], [7.916, 5.474, 21.323], [1.2, 5.511, 17.378], [5.23, 2.098, 18.995], [7.918, 8.972, 21.324], [5.436, 3.724, 23.086], [4.139, 5.472, 22.712], [9.206, 5.714, 17.092], [1.27, 3.786, 19.439], [4.14, 1.971, 22.713], [7.789, 0.038, 17.786], [6.55, 7.18, 19.422], [0.141, 8.977, 21.124], [5.389, 5.477, 21.129], [4.025, 7.18, 19.366], [0.187, 3.724, 23.078], [2.995, 3.723, 23.134], [9.053, 9.023, 17.359], [0.96, 1.812, 17.492], [10.186, 1.928, 19.05], [6.526, 3.696, 19.498], [6.804, 0.222, 21.613], [6.542, 0.352, 19.373], [9.252, 3.837, 19.002], [8.695, 1.855, 17.595], [2.995, 0.222, 23.135], [2.629, 7.198, 17.951], [0.14, 1.977, 21.121], [2.668, 8.973, 21.32], [1.266, 0.19, 19.459], [9.391, 5.472, 22.708], [6.804, 3.723, 21.612], [5.389, 1.978, 21.128], [2.566, 3.908, 17.925], [1.262, 8.866, 17.524], [2.994, 7.222, 23.133], [10.36, 8.948, 19.002], [2.667, 5.473, 21.322], [7.687, 7.421, 15.422], [4.652, 9.168, 11.824], [3.207, 3.767, 13.105], [6.496, 8.889, 17.569], [0.668, 2.736, 16.281], [0.326, 5.772, 14.683], [3.762, 5.506, 17.491], [7.477, 4.107, 13.858], [8.244, 1.679, 12.018], [0.353, 9.037, 14.696], [10.418, 5.192, 16.111], [6.302, 10.535, 14.669], [2.142, 3.157, 15.777], [5.82, 9.153, 14.422]]}, "run_times": ["melt and quench of 2 cells with the learned potential PET-MAD, 64 runs (158 atoms): 2,095 to 4,221 s each on 4 vCPUs (AMD EPYC, Intel Xeon).", "r²SCAN relaxation, 125 runs (158 atoms): 93 to 1,151 s each on 16 vCPUs (AMD EPYC, Intel Xeon).", "HSE06 single point, 4 runs (158 atoms): 336 to 896 s each on 16 vCPUs (AMD EPYC, Intel Xeon)."]}